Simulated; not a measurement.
{"series": "the reactions of one O vacancy (at O221, a vacancy of O) in a stack of amorphous HfO₂ on amorphous Al₂O₃, by the reagent", "what_changes": "the reagent", "about": "These values are gathered from the members' own records, and the series may have further members that aren't given here. A pair of members is compared in the methods that have both. The methods disagree on it if two put it in opposite orders, each by more than any stated margin, and it's otherwise too close to tell if one is within that margin. Signs are counted likewise. A percentage is null where the mean size is within the margin. Agreement between methods doesn't show that they're right.", "quantities": [{"quantity": "the barrier from the start, in eV", "methods_and_checks": [{"for": ["H that leaves", "a proton that strips its H"], "about": "Plane-wave PAW DFT, with waves that fade out about a cutoff of 510 eV and end at 561, the one k-point (¼, ¼, ¼) and 0.01 eV of Gaussian smearing. A learned potential proposed each route, and r²SCAN and HSE06 each relaxed its ends and its elastic band, unless a member's note says otherwise. The other hybrids are single points on HSE06's path, and the other functionals on r²SCAN's. Each member has its own lowest route, so the partner atoms can differ, as well as what the series changes. A route has a start and an end. Each is this route's own local minimum, with the reactants or the products side by side, and their lowest form can lie well under it. Against 10 measured activation energies of H₂'s reaction with dangling bonds and of the H's loss, with zero-point terms, HSE06 was 0.35 eV off on average (16% of their size). That missed our marks, but beat predicting no change between like cases. The others' mean misses were: HISS 0.36 eV (17%), r²SCAN 0.39 eV (18%). At the Si and Ge of a channel, its barriers counted from H₂ in the gas were on average 0.33 eV too low (21%), and its energies to free an H atom 0.48 eV too high (18%). Some of the measured barriers count from H₂ dissolved in the oxide, which could move that first error by 0.1 eV (6%) either way. Those are all in Si, SiGe, SiC or SiO₂, and no other material's, passivant's or step's energy was checked."}, {"for": ["H₂"], "about": "Plane-wave PAW DFT, with waves that fade out about a cutoff of 510 eV and end at 561, the one k-point (¼, ¼, ¼) and 0.01 eV of Gaussian smearing. A learned potential proposed each route, and r²SCAN and HSE06 each relaxed its ends and its elastic band, unless a member's note says otherwise. The other hybrids are single points on HSE06's path, and the other functionals on r²SCAN's. Each member has its own lowest route, so the partner atoms can differ, as well as what the series changes. A route has a start and an end. Each is this route's own local minimum, with the reactants or the products side by side, and their lowest form can lie well under it. A site alone was relaxed once from the clean stack's structure, with no search for lower forms. Against 10 measured activation energies of H₂'s reaction with dangling bonds and of the H's loss, with zero-point terms, HSE06 was 0.35 eV off on average (16% of their size). That missed our marks, but beat predicting no change between like cases. The others' mean misses were: HISS 0.36 eV (17%), r²SCAN 0.39 eV (18%). At the Si and Ge of a channel, its barriers counted from H₂ in the gas were on average 0.33 eV too low (21%), and its energies to free an H atom 0.48 eV too high (18%). Some of the measured barriers count from H₂ dissolved in the oxide, which could move that first error by 0.1 eV (6%) either way. Those are all in Si, SiGe, SiC or SiO₂, and no other material's, passivant's or step's energy was checked."}], "members": [{"member": "H that leaves", "note": "The step is H in the O vacancy → the vacancy + H on a nearby anion, in a cell of charge +1.", "HSE06": 2.07, "HISS": 2.28, "r²SCAN": 2.15}, {"member": "H₂", "note": "The step is the O vacancy + H₂ → 2 H on its cations. In HSE06 O50 has left its own site at the start, and lies 0.1 Å from the vacancy's. So the vacancy has moved, and the energies that use the start include that move. In HSE06 the path passes a well of at least 0.42 eV, so it is more than one step, and only one of its tops was climbed. In r²SCAN the path passes a well of at least 0.41 eV, so it is more than one step, and only one of its tops was climbed.", "HSE06": 0.96, "HISS": 1.04, "r²SCAN": 0.91, "r²SCAN+rVV10": 0.91, "RPBE": 0.87}, {"member": "a proton that strips its H", "note": "The step is H in the O vacancy + H on a nearby anion → the vacancy + H₂, in a cell of charge +2. In HSE06 O50 has left its own site at the end, and lies 0.2 Å from the vacancy's. So the vacancy has moved, and the energies that use the end include that move.", "HSE06": 0.52, "HISS": 0.64, "r²SCAN": 0.39}], "agreement": {"margin": 0.05, "all methods": {"on_each_member's_sign": {"agree": 3, "disagree": 0}, "on_each_pair's_order": {"agree": 3, "disagree": 0}}, "HISS against HSE06": {"on_each_member's_sign": {"agree": 3, "disagree": 0}, "on_each_pair's_order": {"agree": 3, "disagree": 0}, "mean_difference": 0.137, "mean_absolute_difference_as_percent_of_the_mean_size": 11.5, "mean_absolute_difference_in_changes_between_members_as_percent_of_their_mean_size": 8.4}, "r²SCAN against HSE06": {"on_each_member's_sign": {"agree": 3, "disagree": 0}, "on_each_pair's_order": {"agree": 3, "disagree": 0}, "mean_difference": -0.0333, "mean_absolute_difference_as_percent_of_the_mean_size": 7.3, "mean_absolute_difference_in_changes_between_members_as_percent_of_their_mean_size": 13.5}}}, {"quantity": "the reverse barrier, in eV", "methods_and_checks": [{"for": ["H that leaves", "a proton that strips its H"], "about": "Plane-wave PAW DFT, with waves that fade out about a cutoff of 510 eV and end at 561, the one k-point (¼, ¼, ¼) and 0.01 eV of Gaussian smearing. A learned potential proposed each route, and r²SCAN and HSE06 each relaxed its ends and its elastic band, unless a member's note says otherwise. The other hybrids are single points on HSE06's path, and the other functionals on r²SCAN's. Each member has its own lowest route, so the partner atoms can differ, as well as what the series changes. A route has a start and an end. Each is this route's own local minimum, with the reactants or the products side by side, and their lowest form can lie well under it. Against 10 measured activation energies of H₂'s reaction with dangling bonds and of the H's loss, with zero-point terms, HSE06 was 0.35 eV off on average (16% of their size). That missed our marks, but beat predicting no change between like cases. The others' mean misses were: HISS 0.36 eV (17%), r²SCAN 0.39 eV (18%). At the Si and Ge of a channel, its barriers counted from H₂ in the gas were on average 0.33 eV too low (21%), and its energies to free an H atom 0.48 eV too high (18%). Some of the measured barriers count from H₂ dissolved in the oxide, which could move that first error by 0.1 eV (6%) either way. Those are all in Si, SiGe, SiC or SiO₂, and no other material's, passivant's or step's energy was checked."}, {"for": ["H₂"], "about": "Plane-wave PAW DFT, with waves that fade out about a cutoff of 510 eV and end at 561, the one k-point (¼, ¼, ¼) and 0.01 eV of Gaussian smearing. A learned potential proposed each route, and r²SCAN and HSE06 each relaxed its ends and its elastic band, unless a member's note says otherwise. The other hybrids are single points on HSE06's path, and the other functionals on r²SCAN's. Each member has its own lowest route, so the partner atoms can differ, as well as what the series changes. A route has a start and an end. Each is this route's own local minimum, with the reactants or the products side by side, and their lowest form can lie well under it. A site alone was relaxed once from the clean stack's structure, with no search for lower forms. Against 10 measured activation energies of H₂'s reaction with dangling bonds and of the H's loss, with zero-point terms, HSE06 was 0.35 eV off on average (16% of their size). That missed our marks, but beat predicting no change between like cases. The others' mean misses were: HISS 0.36 eV (17%), r²SCAN 0.39 eV (18%). At the Si and Ge of a channel, its barriers counted from H₂ in the gas were on average 0.33 eV too low (21%), and its energies to free an H atom 0.48 eV too high (18%). Some of the measured barriers count from H₂ dissolved in the oxide, which could move that first error by 0.1 eV (6%) either way. Those are all in Si, SiGe, SiC or SiO₂, and no other material's, passivant's or step's energy was checked."}], "members": [{"member": "H that leaves", "note": "The step is H in the O vacancy → the vacancy + H on a nearby anion, in a cell of charge +1.", "HSE06": 0.13, "HISS": 0.18, "r²SCAN": 0.05}, {"member": "H₂", "note": "The step is the O vacancy + H₂ → 2 H on its cations. In HSE06 O50 has left its own site at the start, and lies 0.1 Å from the vacancy's. So the vacancy has moved, and the energies that use the start include that move. In HSE06 the path passes a well of at least 0.42 eV, so it is more than one step, and only one of its tops was climbed. In r²SCAN the path passes a well of at least 0.41 eV, so it is more than one step, and only one of its tops was climbed.", "HSE06": 2.17, "HISS": 2.43, "r²SCAN": 2.1, "r²SCAN+rVV10": 2.08, "RPBE": 1.73}, {"member": "a proton that strips its H", "note": "The step is H in the O vacancy + H on a nearby anion → the vacancy + H₂, in a cell of charge +2. In HSE06 O50 has left its own site at the end, and lies 0.2 Å from the vacancy's. So the vacancy has moved, and the energies that use the end include that move.", "HSE06": 1.29, "HISS": 1.43, "r²SCAN": 1.3}], "agreement": {"margin": 0.05, "all methods": {"on_each_member's_sign": {"agree": 2, "disagree": 0, "too_close_to_tell": 1}, "on_each_pair's_order": {"agree": 3, "disagree": 0}}, "HISS against HSE06": {"on_each_member's_sign": {"agree": 3, "disagree": 0}, "on_each_pair's_order": {"agree": 3, "disagree": 0}, "mean_difference": 0.15, "mean_absolute_difference_as_percent_of_the_mean_size": 12.5, "mean_absolute_difference_in_changes_between_members_as_percent_of_their_mean_size": 10.3}, "r²SCAN against HSE06": {"on_each_member's_sign": {"agree": 2, "disagree": 0, "too_close_to_tell": 1}, "on_each_pair's_order": {"agree": 3, "disagree": 0}, "mean_difference": -0.0467, "mean_absolute_difference_as_percent_of_the_mean_size": 4.5, "mean_absolute_difference_in_changes_between_members_as_percent_of_their_mean_size": 4.4}}}, {"quantity": "the reaction energy, in eV", "methods_and_checks": [{"for": ["H that leaves", "a proton that strips its H"], "about": "Plane-wave PAW DFT, with waves that fade out about a cutoff of 510 eV and end at 561, the one k-point (¼, ¼, ¼) and 0.01 eV of Gaussian smearing. A learned potential proposed each route, and r²SCAN and HSE06 each relaxed its ends and its elastic band, unless a member's note says otherwise. The other hybrids are single points on HSE06's path, and the other functionals on r²SCAN's. Each member has its own lowest route, so the partner atoms can differ, as well as what the series changes. A route has a start and an end. Each is this route's own local minimum, with the reactants or the products side by side, and their lowest form can lie well under it. Against 10 measured activation energies of H₂'s reaction with dangling bonds and of the H's loss, with zero-point terms, HSE06 was 0.35 eV off on average (16% of their size). That missed our marks, but beat predicting no change between like cases. The others' mean misses were: HISS 0.36 eV (17%), r²SCAN 0.39 eV (18%). At the Si and Ge of a channel, its barriers counted from H₂ in the gas were on average 0.33 eV too low (21%), and its energies to free an H atom 0.48 eV too high (18%). Some of the measured barriers count from H₂ dissolved in the oxide, which could move that first error by 0.1 eV (6%) either way. Those are all in Si, SiGe, SiC or SiO₂, and no other material's, passivant's or step's energy was checked."}, {"for": ["H₂"], "about": "Plane-wave PAW DFT, with waves that fade out about a cutoff of 510 eV and end at 561, the one k-point (¼, ¼, ¼) and 0.01 eV of Gaussian smearing. A learned potential proposed each route, and r²SCAN and HSE06 each relaxed its ends and its elastic band, unless a member's note says otherwise. The other hybrids are single points on HSE06's path, and the other functionals on r²SCAN's. Each member has its own lowest route, so the partner atoms can differ, as well as what the series changes. A route has a start and an end. Each is this route's own local minimum, with the reactants or the products side by side, and their lowest form can lie well under it. A site alone was relaxed once from the clean stack's structure, with no search for lower forms. Against 10 measured activation energies of H₂'s reaction with dangling bonds and of the H's loss, with zero-point terms, HSE06 was 0.35 eV off on average (16% of their size). That missed our marks, but beat predicting no change between like cases. The others' mean misses were: HISS 0.36 eV (17%), r²SCAN 0.39 eV (18%). At the Si and Ge of a channel, its barriers counted from H₂ in the gas were on average 0.33 eV too low (21%), and its energies to free an H atom 0.48 eV too high (18%). Some of the measured barriers count from H₂ dissolved in the oxide, which could move that first error by 0.1 eV (6%) either way. Those are all in Si, SiGe, SiC or SiO₂, and no other material's, passivant's or step's energy was checked."}], "members": [{"member": "H that leaves", "note": "The step is H in the O vacancy → the vacancy + H on a nearby anion, in a cell of charge +1.", "HSE06": 1.94, "HISS": 2.1, "r²SCAN": 2.1}, {"member": "H₂", "note": "The step is the O vacancy + H₂ → 2 H on its cations. In HSE06 O50 has left its own site at the start, and lies 0.1 Å from the vacancy's. So the vacancy has moved, and the energies that use the start include that move. In HSE06 the path passes a well of at least 0.42 eV, so it is more than one step, and only one of its tops was climbed. In r²SCAN the path passes a well of at least 0.41 eV, so it is more than one step, and only one of its tops was climbed.", "HSE06": -1.21, "HISS": -1.39, "r²SCAN": -1.19, "r²SCAN+rVV10": -1.17, "RPBE": -0.86}, {"member": "a proton that strips its H", "note": "The step is H in the O vacancy + H on a nearby anion → the vacancy + H₂, in a cell of charge +2. In HSE06 O50 has left its own site at the end, and lies 0.2 Å from the vacancy's. So the vacancy has moved, and the energies that use the end include that move.", "HSE06": -0.77, "HISS": -0.79, "r²SCAN": -0.91}], "agreement": {"margin": 0.05, "all methods": {"on_each_member's_sign": {"agree": 3, "disagree": 0}, "on_each_pair's_order": {"agree": 3, "disagree": 0}}, "HISS against HSE06": {"on_each_member's_sign": {"agree": 3, "disagree": 0}, "on_each_pair's_order": {"agree": 3, "disagree": 0}, "mean_difference": -0.0133, "mean_absolute_difference_as_percent_of_the_mean_size": 9.2, "mean_absolute_difference_in_changes_between_members_as_percent_of_their_mean_size": 10.8}, "r²SCAN against HSE06": {"on_each_member's_sign": {"agree": 3, "disagree": 0}, "on_each_pair's_order": {"agree": 3, "disagree": 0}, "mean_difference": 0.0133, "mean_absolute_difference_as_percent_of_the_mean_size": 8.2, "mean_absolute_difference_in_changes_between_members_as_percent_of_their_mean_size": 9.5}}}]}